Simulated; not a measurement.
{"formula": "La2TiPd3Ge4", "space_group": "P-4m2", "property": "band gap", "method": {"name": "HSE06, without phonons or spin–orbit coupling", "program": "dft", "known_error": "In our tests HSE06 closed several narrow gaps, of up to 0.3 eV, and an optical one of 0.75 eV. A zero can also be false where the real crystal has a lower symmetry."}, "structure": {"cell": {"a": 4.291, "c": 10.752}, "sites": [["La", "2g", 0, 0.5, 0.2602], ["Ti", "1a", 0, 0, 0], ["Pd", "1b", 0.5, 0.5, 0], ["Pd", "2g", 0, 0.5, 0.6245], ["Ge", "1c", 0.5, 0.5, 0.5], ["Ge", "1d", 0, 0, 0.5], ["Ge", "2g", 0, 0.5, 0.8621]], "relaxed_in": "r²SCAN", "starting_structure": "a calculated one from the Alexandria database"}, "values": {"band_gap_eV": 0.0}, "ground_state": {"method": "r²SCAN", "program": "dft", "energy_above_hull_meV_per_atom": 35, "band_gap_eV": 0.0, "magnetic_order": "none"}, "run_times": {"this_property": ["HSE06 single point with band energies (10 atoms, 147 k-points, bands at 11 k-points): 62 s on 16 vCPUs (AMD EPYC)."]}}